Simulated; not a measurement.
{"formula": "Hf3Pd4In", "space_group": "P4/mmm", "property": "optical response and colour of a metal", "method": {"name": "r²SCAN", "program": "dft", "known_error": "In our tests on 21 metals, its reflectance near 633 nm missed the measured one by 4 percentage points in the median, but by 19 to 28 in copper, TiN and AuAl₂, and in an earlier test by 38 in VN."}, "notes": ["The spectrum is that of independent particles, without local fields or spin–orbit coupling. The free electrons' damping isn't calculated, but taken as 0.1 eV. The transitions between bands are smeared by 0.1 eV, and their lifetimes, which would smooth peaks and dips, are left out.", "A reflectance is a flat surface's at normal incidence, and the colour is that of its mirror reflection in daylight. They and ε are means over polarisations. The film is free-standing and has that mean ε, and the sunlight is AM1.5G. The sphere is far smaller than the wavelength, and a value for a range is a mean over photon energy.", "The lowest plasmon is taken as the first energy at which ε₁ rises through zero with an ε₂ under 2, or under 5 if that zero is sharp. The strongest peak of energy loss can lie far higher. Over 8 eV ε₁ often grazes zero, so the plasmon can be many eV wide, and another zero could have counted. Its energy hasn't been tested against measurement."], "values": {"unscreened_plasma_energy_of_free_electrons_eV": 4.54, "least_unscreened_plasma_energy_over_polarisations_eV": 4.2, "polarisation_of_plasmon_and_onset": "along c", "lowest_plasmon_eV": 12.22, "interband_onset_eV": null, "reflectance_percent": {"450 nm": 34, "550 nm": 39, "633 nm": 49, "650 nm": 52}, "permittivity_at_633_nm": {"ε1": -2.9, "ε2": 9.5}, "interband_ε2": {"0.5 eV": 67, "0.75 eV": 46, "1 eV": 26, "1.25 eV": 21, "1.5 eV": 15, "2 eV": 8.9, "3 eV": 8.7, "5 eV": 12}, "plasmonic_quality_−ε1/ε2_at_633_nm": 0.31, "colour_CIELAB": {"L*": 69, "a*": 5, "b*": 7, "C*": 9}, "sunlight_absorbed_by_an_opaque_piece_percent": 44, "daylight_through_a_10_nm_film_percent": 44, "width_of_hyperbolic_range_eV": 0.0, "absorption_of_a_small_sphere_in_water_um2_per_um3": {"400 to 700 nm": 21, "700 to 1350 nm": 7.0}, "mean_interband_ε2_from_800_to_2500_nm": 32}, "structure": {"cell": {"a": 4.708, "c": 6.508}, "sites": [["Hf", "1a", 0, 0, 0], ["Hf", "1b", 0, 0, 0.5], ["Hf", "1c", 0.5, 0.5, 0], ["Pd", "4i", 0, 0.5, 0.2368], ["In", "1d", 0.5, 0.5, 0.5]], "relaxed_in": "r²SCAN", "starting_structure": "a calculated one from the Alexandria database"}, "ground_state": {"method": "r²SCAN", "program": "dft", "energy_above_hull_meV_per_atom": 103, "magnetic_order": "none"}, "notes_on_the_results": {"notes": ["The free electrons' plasma energy is 4.54 eV (4.2 across c and 5.2 along c). The plasmon is given for light polarised along c, where the crystal conducts best. That polarisation's ε₁ first rises through zero at 2.34 eV, but with an ε₂ of 8.8 that is too damped to count as a plasmon. The lowest zero that is sharp, or has little loss, is the plasmon at 12.22 eV.", "Up to 8 eV, the mean ε₂ of the transitions between bands has a local peak of 13 at 4.7 eV. For light polarised along c, the ε₂ of the transitions between bands is already over 1 at 0.3 eV, the lowest energy that is looked at, so no onset is given. A clear window, in which it stays under 1 just above the plasmon, is looked for only where the plasmon lies under 5 eV.", "At 633 nm, depending on the polarisation, it reflects 46% across c and 53% along c, a contrast of 7 points.", "The absorption of a small sphere of it in water has no strong, clear peak between 0.5 and 5 eV. The sphere's plasmon needs ε₁ near −3.5 and a small ε₂.", "From 5.43 eV to 5.70 eV, ε₁ is negative for one polarisation and positive for another, and that is the widest of several such stretches. But to count as hyperbolic it has to be larger in size than ε₂ in both, and no such range is 0.05 eV wide. Within that stretch it comes nearest at 5.61 eV, where ε is −0.90 + 12i across c and 0.83 + 11i along c."]}, "run_times": {"this_property": ["r²SCAN single point with independent-particle optics (8 atoms, 400 k-points, 100-point k-mesh for the optics, 162 bands, k·p interpolation between the k-points): 1.9 min on 4 vCPUs (Intel Xeon)."]}}